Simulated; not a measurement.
{"formula": "C15H8ClFO2", "space_group": "P-1", "property": "electric field gradients and quadrupole couplings", "method": {"name": "r²SCAN+rVV10", "program": "dft", "known_error": "In our tests on 74 crystals, 83 quadrupole couplings of various elements lay typically 10% from the measured ones, and within 25% four times in five, though small ones can be far off."}, "notes": ["The gradients are for atoms at rest. Vzz is the tensor's principal value of largest size. A coupling is the size of eQVzz/h, for the isotope's tabulated quadrupole moment Q (Stone, IAEA, INDC(NDS)-0833, 2021). A site's number counts its element's sites in the structure's order.", "Our tests had no ²H. Where water or a CH₃, NH₃ or NH₄ group turns, a measured coupling is an average, and can be far smaller.", "The remaining notes are on the crystal's structure and ground state.", "In a crystal of molecules, the gap in r²SCAN+rVV10 was typically 35 to 45% narrower than by G₀W₀ in our tests."], "caution": "Some of these results are doubtful; see the notes after them.", "values": {"sites": {"C1": {"Vzz_1e21_V_per_m2": -3.73, "asymmetry": 0.41}, "C2": {"Vzz_1e21_V_per_m2": 3.28, "asymmetry": 0.17}, "C3": {"Vzz_1e21_V_per_m2": 1.73, "asymmetry": 0.78}, "C4": {"Vzz_1e21_V_per_m2": 2.97, "asymmetry": 0.05}, "C5": {"Vzz_1e21_V_per_m2": -3.32, "asymmetry": 0.67}, "C6": {"Vzz_1e21_V_per_m2": -3.37, "asymmetry": 0.71}, "C7": {"Vzz_1e21_V_per_m2": 0.83, "asymmetry": 0.9}, "C8": {"Vzz_1e21_V_per_m2": 2.34, "asymmetry": 0.35}, "C9": {"Vzz_1e21_V_per_m2": -4.22, "asymmetry": 0.82}, "C10": {"Vzz_1e21_V_per_m2": 3.17, "asymmetry": 0.03}, "C11": {"Vzz_1e21_V_per_m2": 2.23, "asymmetry": 0.28}, "C12": {"Vzz_1e21_V_per_m2": 3.26, "asymmetry": 0.18}, "C13": {"Vzz_1e21_V_per_m2": 1.99, "asymmetry": 0.36}, "C14": {"Vzz_1e21_V_per_m2": 3.51, "asymmetry": 0.1}, "C15": {"Vzz_1e21_V_per_m2": 2.98, "asymmetry": 0.21}, "H1": {"Vzz_1e21_V_per_m2": 2.87, "asymmetry": 0.04, "isotope": "2H", "quadrupole_coupling_size_MHz": 0.199, "highest_NQR_line_MHz": 0.151}, "H2": {"Vzz_1e21_V_per_m2": 2.86, "asymmetry": 0.07, "isotope": "2H", "quadrupole_coupling_size_MHz": 0.197, "highest_NQR_line_MHz": 0.151}, "H3": {"Vzz_1e21_V_per_m2": 2.89, "asymmetry": 0.07, "isotope": "2H", "quadrupole_coupling_size_MHz": 0.199, "highest_NQR_line_MHz": 0.153}, "H4": {"Vzz_1e21_V_per_m2": 2.87, "asymmetry": 0.06, "isotope": "2H", "quadrupole_coupling_size_MHz": 0.199, "highest_NQR_line_MHz": 0.152}, "H5": {"Vzz_1e21_V_per_m2": 2.86, "asymmetry": 0.07, "isotope": "2H", "quadrupole_coupling_size_MHz": 0.198, "highest_NQR_line_MHz": 0.152}, "H6": {"Vzz_1e21_V_per_m2": 2.79, "asymmetry": 0.07, "isotope": "2H", "quadrupole_coupling_size_MHz": 0.193, "highest_NQR_line_MHz": 0.148}, "H7": {"Vzz_1e21_V_per_m2": 2.83, "asymmetry": 0.05, "isotope": "2H", "quadrupole_coupling_size_MHz": 0.195, "highest_NQR_line_MHz": 0.149}, "H8": {"Vzz_1e21_V_per_m2": 2.8, "asymmetry": 0.08, "isotope": "2H", "quadrupole_coupling_size_MHz": 0.194, "highest_NQR_line_MHz": 0.149}, "O1": {"Vzz_1e21_V_per_m2": 15.0, "asymmetry": 0.04, "isotope": "17O", "quadrupole_coupling_size_MHz": 9.25, "highest_NQR_line_MHz": 2.78}, "O2": {"Vzz_1e21_V_per_m2": -13.8, "asymmetry": 0.15, "isotope": "17O", "quadrupole_coupling_size_MHz": 8.52, "highest_NQR_line_MHz": 2.54}, "Cl": {"Vzz_1e21_V_per_m2": 35.0, "asymmetry": 0.13, "Vzz_axis": "towards a neighbouring C", "isotope": "35Cl", "quadrupole_coupling_size_MHz": 69.2, "highest_NQR_line_MHz": 34.7}, "F": {"Vzz_1e21_V_per_m2": 27.6, "asymmetry": 0.18}}}, "structure": {"cell": {"a": 7.066, "b": 7.314, "c": 11.457, "alpha": 78.86, "beta": 83.01, "gamma": 77.22}, "sites": [["C", "2i", 0.0204, 0.0435, 0.1978], ["C", "2i", 0.0633, 0.7324, 0.9871], ["C", "2i", 0.1178, 0.864, 0.8901], ["C", "2i", 0.1951, 0.6404, 0.0698], ["C", "2i", 0.2245, 0.1233, 0.6961], ["C", "2i", 0.2355, 0.4592, 0.5932], ["C", "2i", 0.2511, 0.2666, 0.5892], ["C", "2i", 0.2493, 0.5933, 0.4906], ["C", "2i", 0.2844, 0.2159, 0.4762], ["C", "2i", 0.2833, 0.5342, 0.3805], ["C", "2i", 0.3029, 0.3439, 0.3718], ["C", "2i", 0.3062, 0.9044, 0.8762], ["C", "2i", 0.3563, 0.0397, 0.7752], ["C", "2i", 0.3823, 0.68, 0.0566], ["C", "2i", 0.4379, 0.8098, 0.9613], ["H", "2i", 0.0823, 0.2963, 0.0043], ["H", "2i", 0.1529, 0.5375, 0.1444], ["H", "2i", 0.2333, 0.7414, 0.4971], ["H", "2i", 0.2932, 0.6401, 0.3009], ["H", "2i", 0.3288, 0.2931, 0.2874], ["H", "2i", 0.4169, 0.1603, 0.0504], ["H", "2i", 0.4861, 0.6065, 0.121], ["H", "2i", 0.5004, 0.0722, 0.7618], ["O", "2i", 0.0423, 0.0825, 0.7075], ["O", "2i", 0.1852, 0.067, 0.1964], ["Cl", "2i", 0.1966, 0.5362, 0.7298], ["F", "2i", 0.2992, 0.0317, 0.4698]], "relaxed_in": "r²SCAN+rVV10", "starting_structure": "a measured one from the Crystallography Open Database"}, "ground_state": {"method": "r²SCAN+rVV10", "program": "dft", "energy_above_hull_meV_per_atom": 265, "magnetic_order": "none"}, "notes_on_the_results": {"notes": ["By Löwdin's projections, Cl's p orbital along the axis of Vzz holds 1.27 electrons, and the two across it 1.93 each on average. These counts move charge from anions to cations, so they compare only between sites with like neighbours, and to about 0.03 electron. In our tests such counts followed large changes of a gradient, but not always those of about 10%.", "Where the asymmetry is near 1, Vzz's sign and axis say little.", "The remaining notes are on the crystal's structure and ground state.", "Its volume ends 7% smaller than in the measured structure from which it began. The calculation leaves out thermal and zero-point expansion."]}, "run_times": {"this_property": ["r²SCAN+rVV10 single point with electric field gradients (54 atoms, 80 k-points): 28 s on 16 vCPUs (Intel Xeon).", "r²SCAN+rVV10 single point (54 atoms, 80 k-points): 43 s on 16 vCPUs (Intel Xeon).", "Together these used 19 vCPU-minutes."]}}